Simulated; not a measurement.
{"formula": "C20H10F2N2O2", "space_group": "P2_1/c", "property": "relaxed structure and formation energy", "method": {"name": "r²SCAN+rVV10", "program": "dft", "known_error": "On molecular and organic crystals with hydrogen in our tests, none with a Hubbard U, it put 14 formation energies 0.1 eV per atom below their measured enthalpies, and made volumes 5% too small, on average. Its competing phases and elements may have used any of our builds. Put on one zero, their energies agreed within 0.13 meV per atom in nine of ten, but about one magnetic run in fifty ended in another state."}, "notes": ["The hull is built from a list of measured and predicted phases of these elements, in the same method. Most of those were relaxed by a learned potential and then loosely by DFT, which in a few left the potential's cell as it was.", "The formation energy leaves out zero-point energy, which matters with so much hydrogen, and in our tests those of compounds rich in N–H bonds lay 0.06 to 0.19 eV per atom below their measured enthalpies.", "The cohesive energy is relative to free atoms, and not to free molecules.", "An organic compound can lie far above the hull and still keep, since its bonds change only over high barriers.", "The groups are judged by their atoms' distances, and leave out bonds to metals.", "A label such as C1 counts that element's sites, in the structure's order.", "The formation energy is relative to graphite, H₂ molecules, O₂ molecules, N₂ molecules and F₂ molecules.", "Our list of phases has no other structure of this formula, so none was compared."], "caution": "Some of these results are doubtful; see the notes after them.", "values": {"formation_energy_eV_per_atom": -0.222, "energy_above_hull_meV_per_atom": 248, "cohesive_energy_eV_per_atom": 5.63, "band_gap_eV": 1.61, "gap_is_direct": true, "least_direct_gap_eV": 1.61, "density_g_per_cm3": 1.73, "volume_Å3_per_atom": 9.27, "magnetic_order": "none", "covalent_groups_of_non_metals_per_formula_unit": {"C20H10F2N2O2": 1}, "dimensions_of_bonding": 0, "is_polar": false, "nearest_neighbours_Å": {"H–N": 1.03, "C–H": 1.08, "C–O": 1.24, "C–F": 1.35, "C–N": 1.36, "C–C": 1.37}, "neighbours": {"C1, C7, C9 and C10": "1 H at 1.08 Å and 2 C at 1.37 to 1.40 Å (C–C–C 119 to 121°)", "C2 and C5": "3 C at 1.39 to 1.46 Å", "C3 and C6": "1 N at 1.36 to 1.37 Å and 2 C at 1.39 to 1.42 Å", "C4": "1 O at 1.24 Å and 2 C at 1.45 and 1.46 Å", "C8": "1 F at 1.35 Å and 2 C at 1.37 and 1.41 Å", "H1, H3, H4 and H5": "1 C at 1.08 Å", "H2": "1 N at 1.03 Å, facing 1 O at 1.79 Å (N–H···O 158°)", "O": "1 C at 1.24 Å", "N": "1 H at 1.03 Å and 2 C at 1.36 and 1.37 Å (C–N–C 121°)", "F": "1 C at 1.35 Å"}, "lowest_mixture_of_other_formulas": [{"formula": "C", "share_of_atoms": 0.542}, {"formula": "NH4F", "space_group": "P-43m", "share_of_atoms": 0.167, "formation_energy_eV_per_atom": -0.962, "structure_is_from": "our own calculations"}, {"formula": "NH4HCO3", "space_group": "Pccn", "share_of_atoms": 0.139, "formation_energy_eV_per_atom": -0.965, "structure_is_from": "the Materials Project"}, {"formula": "NH4HF2", "space_group": "Pmna", "share_of_atoms": 0.111, "formation_energy_eV_per_atom": -1.183, "structure_is_from": "the Materials Project"}, {"formula": "H2O", "space_group": "R-3", "share_of_atoms": 0.042, "formation_energy_eV_per_atom": -1.067, "structure_is_from": "the Materials Project"}], "energy_above_that_mixture_meV_per_atom": 248}, "structure": {"cell": {"a": 13.835, "b": 3.675, "c": 13.274, "beta": 98.7}, "sites": [["C", "4e", 0.0138, 0.084, 0.4002], ["C", "4e", 0.0743, 0.0641, 0.5816], ["C", "4e", 0.0886, 0.1503, 0.4806], ["C", "4e", 0.1517, 0.3654, 0.1674], ["C", "4e", 0.2385, 0.184, 0.1428], ["C", "4e", 0.2474, 0.1124, 0.0399], ["C", "4e", 0.3133, 0.4212, 0.7206], ["C", "4e", 0.3344, 0.5537, 0.5209], ["C", "4e", 0.3962, 0.5905, 0.6987], ["C", "4e", 0.4077, 0.6536, 0.5969], ["H", "4e", 0.0234, 0.3508, 0.8228], ["H", "4e", 0.1812, 0.1357, 0.8883], ["H", "4e", 0.3033, 0.3686, 0.7984], ["H", "4e", 0.4524, 0.8215, 0.2594], ["H", "4e", 0.4727, 0.7844, 0.5772], ["O", "4e", 0.1425, 0.0444, 0.7556], ["N", "4e", 0.1755, 0.2012, 0.9624], ["F", "4e", 0.3434, 0.6205, 0.4224]], "relaxed_in": "r²SCAN+rVV10", "before_relaxation": {"source": "a measured one from the Crystallography Open Database", "space_group": "P2_1/c", "cell": {"a": 14.217, "b": 3.768, "c": 13.704, "beta": 102.5}, "sites": [["C", "4e", 0.0187, 0.0043, 0.4046], ["C", "4e", 0.0715, 0.1193, 0.5824], ["C", "4e", 0.0889, 0.1346, 0.4836], ["C", "4e", 0.1475, 0.2397, 0.1684], ["C", "4e", 0.2361, 0.0988, 0.1467], ["C", "4e", 0.2457, 0.1042, 0.044], ["C", "4e", 0.3119, 0.5194, 0.724], ["C", "4e", 0.3308, 0.5393, 0.526], ["C", "4e", 0.3917, 0.672, 0.7028], ["C", "4e", 0.4058, 0.6501, 0.6023], ["H", "4e", 0.0377, 0.5137, 0.8326], ["H", "4e", 0.1866, 0.2496, 0.8959], ["H", "4e", 0.2984, 0.5299, 0.7981], ["H", "4e", 0.4485, 0.7238, 0.262], ["H", "4e", 0.4713, 0.7422, 0.5826], ["O", "4e", 0.1365, 0.2464, 0.757], ["N", "4e", 0.1759, 0.2427, 0.9679], ["F", "4e", 0.3405, 0.5471, 0.4295]]}}, "measured": ["Measured at 300 K: a = 14.217 Å, b = 3.768 Å, c = 13.704 Å and β = 102.50° (Schlesinger et al., IUCrJ, 2022; COD 1566972). The relaxed volume is 6.9% smaller. In the measured cell, the relaxed fractional coordinates put the farthest atom 0.77 Å from its measured place."], "notes_on_the_results": {"notes": ["DFT reaches this structure both by itself and after a learned potential has taken the relaxation's first steps. No distortion of lower symmetry was looked for, except any that an order of spins or orbitals brings, so the crystal may be unstable against one.", "The crystal's relaxation moved far from the starting structure.", "Its volume ends 7% smaller than in the measured structure from which it began. The calculation leaves out thermal and zero-point expansion.", "The strongest bonds, judged by their lengths, form separate C₂₀H₁₀O₂N₂F₂ groups, and the shortest contact between those is H–O at 1.79 Å. Between atoms other than H it is O–N at 2.77 Å.", "The NH₄F in the mixture lies 11 meV per atom below a measured form, which is in space group P6_3mc (COD 2107259).", "No moments survive from a start with parallel spins.", "The band gap is direct, at Γ.", "In our tests on crystals of molecules, so narrow a gap in r²SCAN+rVV10 was typically 25 to 40% narrower than HSE06's, which may itself be too narrow."]}, "run_times": {"relaxation_and_ground_state": ["The learned potential PET-MAD, first guess at the structure, which DFT may not use (72 atoms): 31 s on 4 vCPUs (AMD EPYC).", "r²SCAN+rVV10 single point, 2 runs (72 atoms, 18 k-points, spin-polarised): 8 to 27 s each on 16 vCPUs.", "r²SCAN+rVV10 relaxation, 5 runs (72 atoms): from 16 s (18 k-points, 2 steps) to 68 s (18 k-points, 16 steps) on 16 vCPUs (Intel Xeon), summing to 3.3 min.", "r²SCAN+rVV10 single point with band energies, 2 runs (72 atoms, 18 k-points): 6 s (bands at 13 k-points) and 44 s (bands at 44 k-points) on 16 vCPUs.", "Together these used 78 vCPU-minutes."]}}